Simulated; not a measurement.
{"conductor": "W (bcc)", "boundary": "Σ3 (112)[1-10] symmetric tilt boundary (the coherent twin)", "disorientation_deg": 60.0, "guest": "S", "series": ["The resistance that guests add to the Σ3 (112)[1-10] symmetric tilt boundary of W (bcc)", "The resistance that S adds to conductors' grain boundaries"], "method": "Landauer transmission at zero bias between two semi-infinite perfect crystals, from plane-wave PAW DFT in our DFT code, in r²SCAN, PBEsol, LAK (the meta-GGA of Lebeda, Aschebrock and Kümmel) and PBEsol+SOC (with spin–orbit coupling), all on one structure. The junction's potential comes from a slab of 39 atoms, with about 15 Å or more of each crystal, k-points that span 38 Å or more, a Gaussian smearing of 0.1 eV and no search for lower electronic states. Each crystal's potential comes from a bulk run of its own. The plane waves fade out smoothly around 330 eV in r²SCAN, 330 eV in PBEsol, 570 eV in LAK and 330 eV in PBEsol+SOC. The conductance per area, G, is averaged over the electrons' energies at 300 K, with the atoms at rest, and is summed over 2,657 inequivalent k-points in r²SCAN, which the program refined. With G₁ and G₂ the perfect crystals' ballistic conductances, the specific resistance is 1/G − (1/G₁ + 1/G₂)/2, a formula that takes the arriving electrons' directions to be randomised. 1 fΩ m² is 10⁻¹⁵ Ω m². Those sizes and methods are of the cell with 8.13 guests per nm². The clean boundary has the same cutoffs, in its own repeat.", "structure_found_by": "The clean boundary is flat, ordered and at 0 K. 3,727 trials on interatomic potentials, ranked by the learned potential PET-MAD, proposed its forms. r²SCAN relaxed the best in a periodic bicrystal, whose boundaries are about 13 Å apart, and this is the lowest that ended soundly, or the simplest that ties with it. It was then set between two perfect crystals at r²SCAN's lattice, which were held at the offset of that bicrystal's grains, and r²SCAN relaxed the 19 Å between them again, in a slab with about 7 Å or more of each. At 1.36 guests per nm², a learned potential proposed the guest's sites, r²SCAN relaxed 4 of them, and the lowest sound one was taken. Each denser cell starts from that site in a smaller repeat, with no new search, so it needn't be the lowest form at its coverage, and whether it would form wasn't calculated. Every cell was relaxed as a bicrystal with guests at one of its two boundaries, whose grains could part and slide, and then between perfect crystals as the clean one was. The guests are an ordered array, and not a random one. The dilute guest had no moment over 0.1 μB, so no cell has spin.", "tests": "On 15 ordered grain boundaries in 11 conductors, 25 Å of each crystal in the slab changed the resistance by at most 0.5%. Relaxing a region about 10 Å thicker around each of those boundaries changed its resistance by at most 2%. As a second code, SIESTA with TBtrans repeated 200 of our smaller ordered boundaries in PBEsol, on the same structures and by the same formula. Of those, 95 had a guest, and 183 were drawn at random. It gave no result on 2 more. Our DFT code's whole resistance differed from SIESTA's by a median 1.3%, and by at most 20%. In seven null tests, in which the guest was the host's own atom in a shaken supercell, the resistance came within 1.5% of the clean boundary's, and our margin for a real change is twice that. Without the refined run, what the guests add in the main method moved by a median 0.2% of the clean boundary's resistance, and by at most 3%, in 51 cells of 19 cases. A null test at copper's coherent twin was then 3.6% off, so without that run the margin is 7% at a boundary that reflects under a tenth.", "lab_check": "We found no usable measurement of what a known amount of an impurity adds to a boundary's resistance. On elemental metals' clean boundaries this method missed its lab check, as in earlier studies, since real polycrystals resisted up to several times as much.", "the_dilute_site": {"about": "In r²SCAN, PBEsol and RPBE, on r²SCAN's structures, scaled to each method's lattice, at a fixed length and at 0 K. A negative energy favours the boundary over the guest's lowest site in the bulk. In 20 tests, twice the area moved such an energy by about 0.04 eV on average (3 to 6% of the mean size), and by 0.2 eV at most. The lab check above isn't of these energies.", "sort": "in place of W", "distance_from_the_boundary's_plane_A": 1.41, "segregation_energy_eV": {"r²SCAN": -0.74, "PBEsol": -0.55, "RPBE": -0.56}}, "by_coverage": [{"guests_per_nm2": 1.36, "guests'_spacing_along_their_rows_and_between_those_A": [9.0, 8.2], "doubts": ["Some of these results are doubtful; see the notes after them."], "results": {"r²SCAN": {"specific_resistance_fOhm_m2": 1.17, "conductance_per_fOhm_m2": 0.423, "perfect_crystal's_ballistic_conductance_per_fOhm_m2": 0.839, "percent_of_channels_reflected": 49.5, "program's_estimate_of_the_k_sum's_error_in_the_conductance_percent": 0.8}, "PBEsol": {"specific_resistance_fOhm_m2": 1.1, "conductance_per_fOhm_m2": 0.4578, "perfect_crystal's_ballistic_conductance_per_fOhm_m2": 0.922, "percent_of_channels_reflected": 50.3, "program's_estimate_of_the_k_sum's_error_in_the_conductance_percent": 0.8}, "LAK": {"specific_resistance_fOhm_m2": 1.32, "conductance_per_fOhm_m2": 0.3717, "perfect_crystal's_ballistic_conductance_per_fOhm_m2": 0.731, "percent_of_channels_reflected": 49.2, "program's_estimate_of_the_k_sum's_error_in_the_conductance_percent": 0.7}, "PBEsol+SOC": {"specific_resistance_fOhm_m2": 1.29, "conductance_per_fOhm_m2": 0.3894, "perfect_crystal's_ballistic_conductance_per_fOhm_m2": 0.782, "percent_of_channels_reflected": 50.2, "program's_estimate_of_the_k_sum's_error_in_the_conductance_percent": 0.9}}, "clean_boundary's_specific_resistance_fOhm_m2": {"r²SCAN": 0.996, "PBEsol": 0.964, "LAK": 1.11, "PBEsol+SOC": 1.19}, "added_resistance_fOhm_m2": {"r²SCAN": 0.176, "PBEsol": 0.136, "LAK": 0.22, "PBEsol+SOC": 0.1}, "added_as_percent_of_the_clean": {"r²SCAN": 18, "PBEsol": 14, "LAK": 20, "PBEsol+SOC": 8}, "agreement": "All 4 methods with a value have it raise the resistance, by 8% to 20%.", "in_r²SCAN": {"guest's_neighbours_within_1.25_times_its_shortest_bonds_A": {"W": [2.44, 2.47, 2.52, 2.58, 2.68, 2.72, 2.99]}, "widening_over_the_clean_boundary_A": -0.04, "grains'_slide_from_the_start_A": 0.02, "largest_change_in_a_distance_under_3.5_A_from_the_start_A": 0.02, "guest's_Bader_charge_e": -1.06}, "notes_on_the_results": {"doubts": ["The methods differ by more than twofold on what the guest adds, so its size is unsettled.", "In r²SCAN and PBEsol and LAK and PBEsol+SOC this cell or the clean one lacks the second, refined self-consistent run, so their difference is less sure.", "In the transmission's longer slab r²SCAN leaves a force of 0.12 eV/Å on a relaxed atom."]}}, {"guests_per_nm2": 2.71, "guests'_spacing_along_their_rows_and_between_those_A": [5.3, 7.0], "doubts": ["Some of these results are doubtful; see the notes after them."], "results": {"r²SCAN": {"specific_resistance_fOhm_m2": 1.33, "conductance_per_fOhm_m2": 0.3968, "perfect_crystal's_ballistic_conductance_per_fOhm_m2": 0.837, "percent_of_channels_reflected": 52.6, "program's_estimate_of_the_k_sum's_error_in_the_conductance_percent": 0.7}, "PBEsol": {"specific_resistance_fOhm_m2": 1.23, "conductance_per_fOhm_m2": 0.4314, "perfect_crystal's_ballistic_conductance_per_fOhm_m2": 0.921, "percent_of_channels_reflected": 53.2, "program's_estimate_of_the_k_sum's_error_in_the_conductance_percent": 0.7}, "LAK": {"specific_resistance_fOhm_m2": 1.47, "conductance_per_fOhm_m2": 0.3523, "perfect_crystal's_ballistic_conductance_per_fOhm_m2": 0.732, "percent_of_channels_reflected": 51.8, "program's_estimate_of_the_k_sum's_error_in_the_conductance_percent": 0.7}, "PBEsol+SOC": {"specific_resistance_fOhm_m2": 1.47, "conductance_per_fOhm_m2": 0.3635, "perfect_crystal's_ballistic_conductance_per_fOhm_m2": 0.781, "percent_of_channels_reflected": 53.5, "program's_estimate_of_the_k_sum's_error_in_the_conductance_percent": 0.8}}, "clean_boundary's_specific_resistance_fOhm_m2": {"r²SCAN": 0.996, "PBEsol": 0.964, "LAK": 1.11, "PBEsol+SOC": 1.19}, "added_resistance_fOhm_m2": {"r²SCAN": 0.33, "PBEsol": 0.269, "LAK": 0.37, "PBEsol+SOC": 0.28}, "added_as_percent_of_the_clean": {"r²SCAN": 33, "PBEsol": 28, "LAK": 33, "PBEsol+SOC": 24}, "agreement": "All 4 methods with a value have it raise the resistance, by 24% to 33%.", "in_r²SCAN": {"guest's_neighbours_within_1.25_times_its_shortest_bonds_A": {"W": [2.45, 2.47, 2.52, 2.58, 2.68, 2.74, 2.88, 3.06]}, "widening_over_the_clean_boundary_A": -0.08, "grains'_slide_from_the_start_A": 0.18, "largest_change_in_a_distance_under_3.5_A_from_the_start_A": 0.22, "guest's_Bader_charge_e": -1.07}, "notes_on_the_results": {"doubts": ["In r²SCAN and PBEsol and LAK and PBEsol+SOC this cell or the clean one lacks the second, refined self-consistent run, so their difference is less sure.", "In the transmission's longer slab r²SCAN leaves a force of 0.10 eV/Å on a relaxed atom."]}}, {"guests_per_nm2": 8.13, "guests'_spacing_along_their_rows_and_between_those_A": [2.7, 4.5], "doubts": ["Some of these results are doubtful; see the notes after them."], "results": {"r²SCAN": {"specific_resistance_fOhm_m2": 2.38, "conductance_per_fOhm_m2": 0.2801, "perfect_crystal's_ballistic_conductance_per_fOhm_m2": 0.838, "percent_of_channels_reflected": 66.6, "program's_estimate_of_the_k_sum's_error_in_the_conductance_percent": 0.8}, "PBEsol": {"specific_resistance_fOhm_m2": 2.11, "conductance_per_fOhm_m2": 0.3131, "perfect_crystal's_ballistic_conductance_per_fOhm_m2": 0.921, "percent_of_channels_reflected": 66.0, "program's_estimate_of_the_k_sum's_error_in_the_conductance_percent": 0.7}, "LAK": {"specific_resistance_fOhm_m2": 2.68, "conductance_per_fOhm_m2": 0.2469, "perfect_crystal's_ballistic_conductance_per_fOhm_m2": 0.732, "percent_of_channels_reflected": 66.3, "program's_estimate_of_the_k_sum's_error_in_the_conductance_percent": 0.7}, "PBEsol+SOC": {"specific_resistance_fOhm_m2": 2.4, "conductance_per_fOhm_m2": 0.2719, "perfect_crystal's_ballistic_conductance_per_fOhm_m2": 0.782, "percent_of_channels_reflected": 65.2, "program's_estimate_of_the_k_sum's_error_in_the_conductance_percent": 0.8}}, "clean_boundary's_specific_resistance_fOhm_m2": {"r²SCAN": 0.996, "PBEsol": 0.964, "LAK": 1.11, "PBEsol+SOC": 1.19}, "added_resistance_fOhm_m2": {"r²SCAN": 1.38, "PBEsol": 1.14, "LAK": 1.58, "PBEsol+SOC": 1.21}, "added_as_percent_of_the_clean": {"r²SCAN": 139, "PBEsol": 119, "LAK": 143, "PBEsol+SOC": 102}, "agreement": "All 4 methods with a value have it raise the resistance, by 102% to 143%.", "in_r²SCAN": {"guest's_neighbours_within_1.25_times_its_shortest_bonds_A": {"W": [2.37, 2.38, 2.47, 2.49, 2.55, 2.87], "S": [2.74, 2.74]}, "widening_over_the_clean_boundary_A": -0.24, "grains'_slide_from_the_start_A": 1.05, "largest_change_in_a_distance_under_3.5_A_from_the_start_A": 0.62, "guest's_Bader_charge_e": -1.03}, "notes_on_the_results": {"doubts": ["From its start at the searched site the grains slid by 1.1 Å, and neighbours' distances changed by up to 0.6 Å. So the boundary has changed its form, and the added resistance includes that.", "In r²SCAN and PBEsol and LAK and PBEsol+SOC this cell or the clean one lacks the second, refined self-consistent run, so their difference is less sure.", "In the transmission's longer slab r²SCAN leaves a force of 0.11 eV/Å on a relaxed atom."]}}], "the_boundary": {"about": "In r²SCAN, for the clean boundary in the periodic bicrystal. A bond joins atoms within 3.83 Å. An atom is disturbed if its neighbours lie, as a root mean square, over a tenth of the shortest bond from their places in either grain.", "lattice_constants_A": [3.169, 3.169, 3.169], "energy_J_m2": 0.831, "excess_volume_A3_per_A2": 0.09, "repeat's_area_A2": 12.3, "the_boundary's_plane_is": "a mirror", "disturbed_atoms_per_nm2": 24.4, "net_bonds_missing_per_nm2": 8.1, "shortest_distances_A": {"bicrystal": {"W–W": 2.72}, "bulk": {"W–W": 2.74}}}, "structure_at_8.13_guests_per_nm2": {"guest's_place_among_the_atoms_between_counted_from_0": 6, "repeat_in_the_plane_A": [[4.4816, 0.0, 0.0], [0.0, 2.7444, 0.0]], "lower_crystal": {"fills_the_heights_below_A": 3.283, "vectors_A": [[0.0, 2.7444, 0.0], [-4.4816, 0.0, 0.0], [2.2408, -0.9148, 1.2937]], "atoms_A": [["W", 2.194, 1.358, 6.517]]}, "atoms_between_A": [["W", 2.195, 0.447, 3.932], ["W", 4.435, 2.275, 5.218], ["W", 2.194, 1.364, 6.528], ["W", 4.44, 0.437, 7.794], ["W", 2.194, 2.317, 9.103], ["W", 4.466, 1.292, 10.344], ["S", 3.159, 2.655, 11.782], ["W", 0.931, 2.601, 12.837], ["W", 3.187, 0.81, 14.171], ["W", 0.945, 1.718, 15.427], ["W", 3.181, 2.646, 16.707], ["W", 0.938, 0.811, 18.01], ["W", 3.18, 1.715, 19.31], ["W", 0.94, 2.631, 20.605], ["W", 3.181, 0.809, 21.895]], "upper_crystal": {"fills_the_heights_above_A": 22.542, "vectors_A": [[0.0, -2.7444, 0.0], [4.4816, 0.0, 0.0], [-2.2408, 0.9148, 1.2937]], "atoms_A": [["W", 3.182, 1.719, 19.308]]}}, "run_times": ["r²SCAN relaxation between two leads, in our DFT code, 2 runs (25 atoms): 31 to 273 s each on 16 vCPUs (AMD EPYC, Intel Xeon).", "r²SCAN relaxation of a bicrystal and its third vector, in our DFT code, 2 runs (120 atoms): 101 to 319 s each on 32 vCPUs (Intel Xeon).", "r²SCAN relaxation between two leads, in our DFT code, 2 runs (75 to 150 atoms): 14 to 19 s each on one H100.", "r²SCAN transmission in our DFT code, 2 runs (117 to 234 atoms): 141 to 375 s each on one H100.", "PBEsol transmission in our DFT code, 2 runs (117 to 234 atoms): 137 to 338 s each on one H100.", "LAK transmission in our DFT code, 2 runs (117 to 234 atoms): 219 to 722 s each on one H100.", "PBEsol+SOC transmission in our DFT code, 4 runs (39 to 234 atoms): 74 to 2,090 s each on one H100.", "r²SCAN transmission in our DFT code, 2 runs (39 atoms): 390 to 2,242 s each on 16 vCPUs (AMD EPYC 9755, Intel Xeon).", "PBEsol transmission in our DFT code, 2 runs (39 atoms): 310 to 2,432 s each on 16 vCPUs (Intel Xeon, Intel Xeon 6975P-C).", "LAK transmission in our DFT code, 2 runs (39 atoms): 623 to 1,816 s each on 16 vCPUs (AMD EPYC 9755, Intel Xeon).", "r²SCAN relaxation of a bicrystal and its third vector, in our DFT code, 4 runs (20 to 60 atoms): 28 to 253 s each on 16 vCPUs (AMD EPYC, Intel Xeon)."]}